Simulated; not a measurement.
{"formula": "Mn4FeO8", "space_group": "C2/m", "property": "magnetic ground state among collinear orders", "method": {"name": "r²SCAN+U (U = 1.7 eV on Mn and 2.5 eV on Fe)", "program": "dft", "known_error": "On oxides and halides with a U in our tests, it told rightly whether a magnet has a net moment or is an antiferromagnet in 158 of 184, missed measured ordered moments by 0.3 μB on average, and gave an order to 10 of 11 that really have none. Its competing phases and elements may have used any of our builds. Put on one zero, their energies agreed within 0.13 meV per atom in nine of ten, but about one magnetic run in fifty ended in another state."}, "notes": ["The moments are spins alone, and a site's is that within a sphere whose radius is about 0.4 of its atom's shortest bond.", "A label such as Mn1 counts that element's sites, in the structure's order.", "In our tests on oxides, the gap in r²SCAN with a U missed measured ones by 0.5 eV on average, and was about as often too wide as too narrow."], "caution": "Some of these results are doubtful; see the notes after them.", "structure": {"cell": {"a": 10.406, "b": 5.741, "c": 6.092, "beta": 123.7}, "sites": [["Mn", "2a", 0, 0, 0], ["Mn", "2d", 0, 0.5, 0.5], ["Mn", "4e", 0.25, 0.25, 0], ["Fe", "2b", 0, 0.5, 0], ["O", "4i", 0.2588, 0, 0.2154], ["O", "4i", 0.2644, 0, 0.809], ["O", "8j", 0.0288, 0.2463, 0.8051]], "relaxed_in": "r²SCAN+U (U = 1.7 eV on Mn and 2.5 eV on Fe)", "starting_structure": "a calculated one from the Materials Project"}, "values": {"magnetic_order": "ferrimagnetic", "kind_of_order_is_decided_in_this_method": true, "net_moment_μB_per_formula_unit": 10.0, "magnetisation_T": 0.77, "site_moments_μB": {"Mn1": 3.56, "Mn2": 4.16, "Mn3": 2.69, "Fe": -3.94, "O2": -0.13, "O3": -0.12}, "list_of_orders": [{"order": "the ground state's order (spins opposed in all of the Fe–Mn1 pairs at 2.88 Å, none of the Mn3–Mn3 pairs at 2.88 Å, none of the Mn1–Mn3 pairs at 2.97 Å, all of the Fe–Mn2 pairs at 3.06 Å, none of the Mn1–Mn2 pairs at 4.20 Å and none at 4.33 Å)", "energy_meV_per_magnetic_atom": -30}, {"order": "spins opposed in all of the Fe–Mn1 pairs at 2.88 Å, none of the Mn3–Mn3 pairs at 2.88 Å, half of the Mn1–Mn3 pairs at 2.97 Å, all of the Fe–Mn2 pairs at 3.06 Å, none of the Mn1–Mn2 pairs at 4.20 Å and all at 4.33 Å", "energy_meV_per_magnetic_atom": -23}, {"order": "spins opposed in all of the Fe–Mn1 pairs at 2.88 Å, none of the Mn3–Mn3 pairs at 2.88 Å, none of the Mn1–Mn3 pairs at 2.97 Å, half of the Fe–Mn2 pairs at 3.06 Å, half of the Mn1–Mn2 pairs at 4.20 Å and half at 4.33 Å", "energy_meV_per_magnetic_atom": -17.1}, {"order": "spins opposed in all of the Fe–Mn1 pairs at 2.88 Å, none of the Mn3–Mn3 pairs at 2.88 Å, none of the Mn1–Mn3 pairs at 2.97 Å, none of the Fe–Mn2 pairs at 3.06 Å, all of the Mn1–Mn2 pairs at 4.20 Å and all at 4.33 Å", "energy_meV_per_magnetic_atom": -1.4}, {"order": "parallel spins", "energy_meV_per_magnetic_atom": 0}]}, "ground_state": {"method": "r²SCAN+U", "program": "dft", "energy_above_hull_meV_per_atom": 92}, "notes_on_the_results": {"notes": ["By their coarse meshes of k-points, the list's energies can be several meV off.", "Spins are opposed in all of the Fe–Mn1 pairs at 2.87 Å and in none of the Mn3–Mn3 pairs at 2.87 Å. The pairs that O bridges at over 140° are Mn–O–Mn at 4.19 Å (165°) and 4.33 Å (166°), all parallel.", "This is the lowest state found from 34 collinear starts. The list's distances and energies, per Mn or Fe atom, are from rougher runs with fewer k-points, on the structure relaxed from parallel spins. With the two compared states relaxed and with the full k-points, this state lies 31 meV per Mn or Fe atom below parallel spins. The list leaves out further states, from −15.3 up.", "The electrons with a U may settle in several states, and this is the lowest that a search found in this cell."]}}